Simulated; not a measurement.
{"formula": "La4CuZnRh2O12", "space_group": "P-1", "property": "magnetic ground state among collinear orders", "method": {"name": "r²SCAN+U (U = 3 eV on Cu)", "program": "dft", "known_error": "It can choose the wrong order, or give one to a crystal that really has none, and on three antiferromagnets of divalent Cu in our tests, r²SCAN with a U made the strongest coupling 1.3 to 1.9 times the measured one. Its competing phases and elements may have used any of our builds. Put on one zero, their energies agreed within 0.13 meV per atom in nine of ten, but about one magnetic run in fifty ended in another state."}, "notes": ["The moments are spins alone, and a site's is that within a sphere whose radius is about 0.4 of its atom's shortest bond. That holds only a third to three quarters of a 4d or 5d ion's spin.", "A label such as Rh1 counts that element's sites, in the structure's order.", "Where Cu is beyond divalent, the gap and the moments can be false: r²SCAN with a U gave both to LaCuO₃, whose films are paramagnetic metals (Wang et al., arXiv:2504.07369, 2025)."], "caution": "Some of these results are doubtful; see the notes after them.", "values": {"magnetic_order": "ferromagnetic", "kind_of_order_is_decided_in_this_method": true, "net_moment_μB_per_formula_unit": 3.0, "magnetisation_T": 0.14, "site_moments_μB": {"Cu": 0.68, "Rh1": 0.54, "Rh2": 0.53, "O1": 0.07, "O2": 0.09, "O3": 0.06, "O4": 0.08, "O5": 0.11, "O6": 0.05}, "list_of_orders": [{"order": "parallel spins", "energy_meV_per_magnetic_atom": 0}, {"order": "spins opposed in half of the Cu–Rh1 pairs at 3.91 Å, none of the Cu–Rh2 pairs at 3.96 Å, none at 4.02 Å and none of the Cu–Cu pairs at 5.59 Å", "energy_meV_per_magnetic_atom": 4.7}, {"order": "spins opposed in none of the Cu–Rh1 pairs at 3.91 Å, all of the Cu–Rh2 pairs at 3.96 Å, none at 4.02 Å and all of the Cu–Cu pairs at 5.59 Å", "energy_meV_per_magnetic_atom": 5.7}, {"order": "Cu opposed to Rh (spins opposed in all of the Cu–Rh1 pairs at 3.91 Å, all of the Cu–Rh2 pairs at 3.96 Å, all at 4.02 Å and none of the Cu–Cu pairs at 5.59 Å)", "energy_meV_per_magnetic_atom": 16.0}]}, "structure": {"cell": {"a": 5.59, "b": 5.702, "c": 7.811, "alpha": 90.2, "beta": 90.21, "gamma": 90.89}, "sites": [["La", "2i", 0.0105, 0.551, 0.7535], ["La", "2i", 0.4903, 0.0511, 0.7521], ["Cu", "1a", 0, 0, 0], ["Zn", "1h", 0.5, 0.5, 0.5], ["Rh", "1b", 0, 0, 0.5], ["Rh", "1e", 0.5, 0.5, 0], ["O", "2i", 0.0889, 0.023, 0.2461], ["O", "2i", 0.2007, 0.2849, 0.5462], ["O", "2i", 0.2005, 0.2965, 0.9549], ["O", "2i", 0.2839, 0.7991, 0.5436], ["O", "2i", 0.3136, 0.7817, 0.9532], ["O", "2i", 0.4149, 0.5217, 0.2476]], "relaxed_in": "r²SCAN+U (U = 3 eV on Cu)", "starting_structure": "a calculated one from the Materials Project"}, "ground_state": {"method": "r²SCAN+U", "program": "dft", "energy_above_hull_meV_per_atom": 4}, "notes_on_the_results": {"notes": ["By their coarse meshes of k-points, the list's energies can be several meV off.", "The pairs that O bridges at over 140° are Cu–O–Rh at 3.91 to 4.02 Å (150 to 151°).", "This is the lowest state found from 21 collinear starts. The list's distances and energies, per Cu or Rh atom, are from rougher runs with fewer k-points, on the structure relaxed from parallel spins. With the full k-points, and relaxed only where that promised a gain, the best other state lies 4.6 meV per Cu or Rh atom higher. The list leaves out further states, from +7.1 up.", "The electrons with a U may settle in several states, and this is the lowest that a search found in this cell.", "The crystal has moments on Rh, which has no U, and in our tests on such compounds so narrow a gap in r²SCAN+U was typically a seventh of HSE06's.", "The ground state leaves out spin–orbit coupling, which is strong on Rh, and can change or remove the moments, and with them the order and any gap."]}}